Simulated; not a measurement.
{"material": "amorphous SiO₂/largely crystalline HfO₂ with an oxide layer of 50% Cs and 50% Te", "family": "dipole layers between amorphous silica and largely crystalline hafnia", "design": {"dopant": "Te", "codopant": "Cs", "share": 50}, "added_cations_1e14_per_cm2": {"Cs": 3.63, "Te": 3.63}, "method": "Learned potentials made this structure. NEP89 quenched the two films, and PET-MAD relaxed them, and then, with every mass set to 25 u, melted the middle of the stack at 5000 K, held it at 3200 K for 4.5 ps, cooled it to 1400 K in 9 ps and then to 100 K, and relaxed it. r²SCAN at 500 eV (PAW, Γ point, dipole correction) then relaxed it for up to 12 steps, towards 0.12 eV/Å. Atoms tagged 0 stayed where the potentials put them, and those tagged 2 moved as one body. The undoped stacks' and crystalline oxides' values were calculated beforehand in the DFT code, with the same PAW files. A threshold shift is the vacuum step of a blank, which is the same stack with a layer of HfO₂, less this stack's.", "check_against_measurements": "This method missed its check: for six elements, differences between mean shifts were 0.32 V off, where 0.25 was allowed and predicting no change gives 0.44. That supports a large change's direction, and not its size. The other quantities are unchecked. No measured shift was compared for Cs. No measured shift was compared for Te.", "limits": "There is no silicon channel, gate metal or fixed charge, and the layer was put at the interface by hand. The potentials have no explicit long-range electrostatics. PET-MAD's energies favour large dipoles more than r²SCAN's do, so it probably exaggerates differences between layers. The slab's free faces can set its gap. The melt's height is fixed by an assumed volume for each oxide, which the added thickness mostly repeats.", "note": "This is one small glass. Its step scatters from glass to glass by 0.6 to 1.2 V, depending on the layer, so only the mean of many is a prediction. A state's shares are as the DFT code divides it among the atoms, and another division would give other shares.", "zero_of_the_shifts": "The blank only adds HfO₂ to HfO₂, which should shift nothing, yet its vacuum step lies 0.26 ± 0.05 V from that of the stack with no layer, for an unknown cause. So the zero of these shifts is unsure by about that much, and those from the blank were mostly more negative than the measured ones.", "threshold_shift_of_all_cells_V": {"mean": -1.445, "standard_error": 0.093, "cells": 127, "mean_from_the_stack_with_no_layer": -1.183}, "r2SCAN": {"vacuum_step_hafnia_less_silica_eV": -0.318, "slab_gap_eV": 2.478, "highest_filled_state_shares": {"O": 0.94, "Si": 0.0, "Hf": 0.06, "Cs": 0.0, "Te": 0.0}, "lowest_empty_state_shares": {"O": 0.45, "Si": 0.04, "Hf": 0.01, "Cs": 0.02, "Te": 0.49}, "threshold_shift_V": -1.143, "largest_force_left_eV_per_angstrom": 0.373, "dopants": {"Cs": {"effective_coordination_number": 5.45, "oxygen_bond_angstrom": 3.068, "share_of_its_oxygens_on_Si": 0.71, "share_of_its_oxygens_on_Hf": 0.38}, "Te": {"effective_coordination_number": 2.92, "oxygen_bond_angstrom": 1.894, "share_of_its_oxygens_on_Si": 0.58, "share_of_its_oxygens_on_Hf": 0.17}}, "Si_O_Si_bridges": 41, "oxygens_on_one_Si": 15, "O_O_bonds": 0}, "structure_from_the_learned_potentials": {"cell_angstrom": [10.5, 10.5, 30.0], "elements": "O Si O O O O O O O O O O O Si Si Si O O Si Si O O O O Si Si O Si Si O Si O Si O O O O Si O Si Si O O O Si O O O O O Si O O O O O O O Si O Si O Si O O Si Si Si Si O O O Hf O O Hf Hf O O O O O O O O O O O O Hf O O O Hf O Hf O O O O O O Hf O Hf O O Hf Hf Hf O O Hf O O O Hf Hf O O O O Hf O Hf Hf O Hf O Hf O Hf O O Hf Hf O O O Hf O O O Hf Cs Te O O Te Cs Te O O O O O O O Cs Cs Te O", "tags": "011001110001000011001101111100011001001110000010100101100001111000110011111211222221112122211112112122211122112122221122112121221122211222111212111111111111111111", "positions_angstrom": [[9.02, 7.674, 5.953], [9.853, 7.311, 11.211], [3.09, 7.613, 10.712], [6.569, 7.898, 8.563], [5.704, 0.952, 7.604], [6.729, 8.844, 17.53], [6.848, 6.278, 12.783], [2.194, 1.738, 9.717], [7.184, 9.766, 6.015], [5.627, 4.313, 5.387], [6.888, 3.154, 7.271], [0.974, 3.193, 11.613], [9.786, 10.264, 5.912], [10.114, 6.482, 6.291], [3.222, 9.884, 6.233], [6.782, 3.162, 5.643], [1.495, 9.382, 14.1], [1.964, 6.973, 13.072], [4.653, 4.762, 6.652], [9.652, 3.538, 5.927], [5.7, 6.055, 10.274], [1.75, 9.518, 9.624], [3.261, 10.345, 7.785], [5.681, 2.653, 9.67], [5.803, 5.592, 11.858], [1.943, 7.915, 9.585], [10.442, 2.48, 17.289], [0.814, 7.975, 13.634], [9.175, 4.836, 8.549], [6.327, 1.685, 5.153], [5.993, 0.391, 6.08], [9.242, 0.292, 16.237], [5.798, 10.199, 17.557], [0.166, 2.249, 5.786], [3.303, 5.57, 6.228], [10.021, 5.754, 11.82], [5.41, 5.811, 7.618], [2.508, 6.942, 6.645], [5.98, 0.78, 18.794], [5.319, 2.632, 11.251], [7.769, 8.747, 9.276], [2.224, 7.022, 8.237], [3.272, 8.268, 6.152], [9.987, 6.098, 7.883], [8.67, 9.215, 6.443], [1.891, 0.118, 5.612], [0.52, 7.37, 10.116], [4.352, 3.371, 7.489], [4.258, 0.078, 10.284], [10.084, 5.055, 5.48], [0.534, 0.724, 6.315], [10.056, 4.3, 9.805], [1.067, 7.062, 5.933], [1.851, 0.849, 12.153], [5.989, 3.942, 11.892], [8.748, 9.251, 8.065], [8.274, 3.358, 5.071], [9.363, 3.619, 7.51], [5.638, 2.512, 8.077], [3.715, 2.714, 11.627], [10.447, 1.508, 16.032], [4.238, 5.877, 12.391], [0.524, 4.678, 11.052], [4.597, 10.316, 5.513], [0.81, 0.624, 7.944], [6.348, 6.304, 8.818], [2.235, 2.179, 11.269], [2.862, 6.438, 11.806], [2.168, 0.381, 8.834], [7.698, 5.417, 8.813], [7.126, 10.017, 10.044], [2.006, 5.317, 10.979], [0.352, 7.7, 19.435], [8.88, 1.073, 19.211], [7.177, 3.665, 21.314], [1.945, 0.807, 24.496], [2.012, 10.449, 20.839], [0.262, 8.893, 21.153], [3.694, 7.206, 24.928], [3.694, 10.013, 24.868], [7.192, 10.015, 24.876], [7.196, 1.956, 24.927], [3.694, 4.764, 24.874], [5.774, 3.625, 19.191], [6.048, 1.323, 11.946], [3.714, 0.948, 20.818], [8.934, 4.81, 22.92], [1.422, 0.738, 16.046], [8.943, 7.531, 23.112], [8.943, 0.809, 24.498], [5.443, 10.058, 22.915], [3.717, 6.165, 21.202], [7.739, 9.663, 14.111], [5.374, 10.428, 20.849], [0.228, 0.95, 20.925], [1.944, 6.058, 24.501], [0.656, 8.804, 17.334], [5.201, 8.979, 19.453], [8.933, 10.059, 22.914], [10.009, 2.059, 14.599], [7.192, 4.766, 24.882], [5.443, 4.81, 22.919], [5.445, 0.808, 24.5], [10.497, 6.164, 20.629], [6.957, 7.862, 19.435], [1.756, 1.002, 18.878], [3.694, 1.954, 24.926], [0.195, 3.394, 23.4], [0.146, 2.415, 19.352], [2.206, 10.18, 17.572], [1.942, 4.806, 22.918], [4.089, 9.826, 13.184], [3.696, 8.644, 23.397], [1.945, 2.279, 23.109], [5.444, 7.531, 23.115], [1.942, 10.054, 22.913], [5.404, 4.88, 20.697], [1.985, 4.888, 20.737], [0.192, 10.013, 24.866], [0.195, 7.206, 24.926], [3.707, 3.747, 21.225], [1.64, 3.741, 19.199], [0.195, 8.643, 23.396], [7.153, 0.972, 21.117], [7.194, 3.399, 23.403], [8.949, 4.907, 20.856], [7.196, 7.207, 24.929], [3.695, 3.395, 23.4], [2.15, 9.006, 19.296], [7.26, 2.342, 19.634], [0.196, 1.954, 24.925], [8.943, 6.06, 24.503], [5.446, 2.281, 23.114], [7.157, 8.913, 21.178], [8.974, 10.25, 20.73], [5.445, 6.059, 24.504], [8.944, 2.283, 23.112], [0.193, 4.764, 24.871], [8.886, 3.629, 19.322], [3.703, 7.549, 19.848], [0.194, 3.651, 21.288], [1.944, 7.528, 23.111], [3.629, 8.928, 21.367], [7.194, 8.648, 23.4], [3.696, 3.124, 17.424], [9.572, 8.168, 16.505], [7.45, 6.166, 20.457], [6.301, 0.578, 16.215], [7.809, 0.77, 14.972], [8.794, 4.718, 14.468], [2.681, 0.335, 13.81], [2.066, 6.489, 19.241], [4.164, 10.03, 17.173], [8.949, 8.68, 19.309], [9.701, 6.723, 17.67], [5.315, 6.467, 19.202], [0.113, 7.366, 14.972], [8.532, 7.814, 10.413], [9.342, 1.269, 10.505], [5.514, 7.702, 14.898], [5.554, 9.986, 11.374], [10.199, 8.261, 12.482]]}, "structure_after_r2SCAN": {"cell_angstrom": [10.5, 10.5, 30.0], "elements": "O Si O O O O O O O O O O O Si Si Si O O Si Si O O O O Si Si O Si Si O Si O Si O O O O Si O Si Si O O O Si O O O O O Si O O O O O O O Si O Si O Si O O Si Si Si Si O O O Hf O O Hf Hf O O O O O O O O O O O O Hf O O O Hf O Hf O O O O O O Hf O Hf O O Hf Hf Hf O O Hf O O O Hf Hf O O O O Hf O Hf Hf O Hf O Hf O Hf O O Hf Hf O O O Hf O O O Hf Cs Te O O Te Cs Te O O O O O O O Cs Cs Te O", "tags": "011001110001000011001101111100011001001110000010100101100001111000110011111211222221112122211112112122211122112122221122112121221122211222111212111111111111111111", "positions_angstrom": [[9.02, 7.674, 5.953], [9.852, 7.344, 11.187], [3.062, 7.604, 10.716], [6.569, 7.898, 8.563], [5.704, 0.952, 7.604], [6.347, 9.128, 17.166], [6.817, 6.33, 12.773], [2.177, 1.709, 9.759], [7.184, 9.766, 6.015], [5.627, 4.313, 5.387], [6.888, 3.154, 7.271], [0.939, 3.204, 11.624], [9.786, 10.264, 5.912], [10.114, 6.482, 6.291], [3.222, 9.884, 6.233], [6.782, 3.162, 5.643], [1.57, 9.378, 14.125], [1.95, 6.971, 13.091], [4.653, 4.762, 6.652], [9.652, 3.538, 5.927], [5.683, 6.062, 10.267], [1.758, 9.513, 9.619], [3.261, 10.345, 7.785], [5.653, 2.691, 9.661], [5.783, 5.619, 11.852], [1.932, 7.914, 9.578], [9.943, 2.842, 16.832], [0.824, 8.022, 13.6], [9.175, 4.836, 8.549], [6.327, 1.685, 5.153], [5.993, 0.391, 6.08], [8.704, 0.604, 15.932], [5.237, 10.385, 17.336], [0.166, 2.249, 5.786], [3.303, 5.57, 6.228], [10.0, 5.808, 11.833], [5.41, 5.811, 7.618], [2.508, 6.942, 6.645], [5.507, 1.195, 18.354], [5.284, 2.675, 11.236], [7.758, 8.781, 9.272], [2.224, 7.022, 8.237], [3.272, 8.268, 6.152], [9.987, 6.098, 7.883], [8.67, 9.215, 6.443], [1.891, 0.118, 5.612], [0.498, 7.369, 10.073], [4.352, 3.371, 7.489], [4.286, 0.094, 10.237], [10.084, 5.055, 5.48], [0.534, 0.724, 6.315], [10.032, 4.327, 9.821], [1.067, 7.062, 5.933], [1.869, 0.931, 12.28], [5.962, 3.972, 11.895], [8.748, 9.251, 8.065], [8.274, 3.358, 5.071], [9.363, 3.619, 7.51], [5.638, 2.512, 8.077], [3.684, 2.77, 11.603], [9.918, 1.787, 15.632], [4.217, 5.883, 12.387], [0.478, 4.69, 11.078], [4.597, 10.316, 5.513], [0.81, 0.624, 7.944], [6.348, 6.304, 8.818], [2.205, 2.2, 11.293], [2.835, 6.436, 11.812], [2.168, 0.381, 8.834], [7.698, 5.417, 8.813], [7.125, 10.063, 10.024], [1.966, 5.323, 11.001], [-0.14, 8.121, 19.123], [8.405, 1.483, 18.814], [6.706, 4.069, 20.894], [1.474, 1.226, 24.092], [1.545, 10.879, 20.453], [-0.186, 9.318, 20.794], [3.223, 7.624, 24.524], [3.223, 10.432, 24.464], [6.722, 10.433, 24.472], [6.725, 2.375, 24.522], [3.224, 5.182, 24.47], [5.311, 4.061, 18.758], [5.978, 1.357, 11.926], [3.243, 1.372, 20.419], [8.464, 5.229, 22.516], [0.885, 1.018, 15.62], [8.472, 7.95, 22.708], [8.473, 1.228, 24.094], [4.972, 10.477, 22.511], [3.234, 6.583, 20.782], [7.311, 10.038, 13.735], [4.897, 10.844, 20.446], [-0.238, 1.37, 20.51], [1.474, 6.476, 24.096], [0.116, 9.164, 17.026], [4.712, 9.49, 18.86], [8.463, 10.477, 22.51], [9.448, 2.316, 14.202], [6.722, 5.184, 24.478], [4.973, 5.228, 22.515], [4.975, 1.227, 24.096], [10.03, 6.562, 20.262], [6.55, 8.245, 19.064], [1.275, 1.405, 18.452], [3.223, 2.372, 24.522], [-0.276, 3.813, 22.996], [-0.326, 2.826, 18.922], [1.674, 10.532, 17.191], [1.471, 5.224, 22.514], [4.081, 9.855, 13.111], [3.226, 9.062, 22.993], [1.474, 2.698, 22.705], [4.974, 7.949, 22.711], [1.471, 10.473, 22.509], [4.923, 5.28, 20.295], [1.505, 5.297, 20.323], [-0.279, 10.432, 24.462], [-0.276, 7.624, 24.522], [3.24, 4.161, 20.801], [1.165, 4.154, 18.768], [-0.276, 9.061, 22.992], [6.677, 1.387, 20.714], [6.724, 3.818, 22.999], [8.487, 5.275, 20.453], [6.725, 7.626, 24.525], [3.224, 3.813, 22.996], [1.653, 9.416, 18.933], [6.772, 2.747, 19.215], [-0.275, 2.373, 24.521], [8.472, 6.479, 24.099], [4.976, 2.7, 22.71], [6.581, 9.319, 20.767], [8.503, 10.704, 20.352], [4.975, 6.478, 24.1], [8.474, 2.701, 22.708], [-0.278, 5.183, 24.467], [8.407, 4.036, 18.874], [3.225, 7.958, 19.427], [-0.278, 4.047, 20.86], [1.474, 7.947, 22.707], [3.243, 9.346, 20.928], [6.723, 9.067, 22.996], [3.221, 3.455, 17.019], [9.181, 8.43, 16.072], [7.032, 6.56, 20.033], [5.683, 0.681, 15.835], [7.2, 1.05, 14.738], [8.563, 4.961, 14.81], [2.756, 0.345, 13.872], [1.582, 6.911, 18.852], [3.602, 10.263, 16.76], [8.487, 9.104, 19.019], [9.096, 7.105, 17.355], [4.864, 6.912, 18.84], [-0.029, 7.455, 14.866], [8.52, 7.857, 10.421], [9.32, 0.955, 11.515], [5.314, 7.718, 14.806], [5.559, 10.01, 11.352], [10.265, 8.363, 12.399]]}, "run_times": ["melt and quench of 2 cells with the learned potential PET-MAD, 64 runs (162 atoms): 2,031 to 5,428 s each on 4 vCPUs (AMD EPYC, Intel Xeon).", "r²SCAN relaxation, 127 runs (162 atoms): 138 to 1,164 s each on 16 vCPUs (AMD EPYC, Intel Xeon).", "HSE06 single point, 4 runs (162 atoms): 661 to 1,314 s each on 16 vCPUs (AMD EPYC, Intel Xeon)."]}